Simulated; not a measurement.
{"formula": "Fe4Co2SnSi", "space_group": "P-4m2", "property": "electric field gradients and quadrupole couplings", "method": {"name": "r²SCAN", "program": "dft", "known_error": "In our tests on 74 crystals, none a known magnet or with a U, 83 quadrupole couplings lay typically 10% from the measured ones, but small ones can be far off, and in four salts with nearly degenerate d orbitals Fe's Mössbauer splittings were mostly 1.6 to 3 times too large."}, "notes": ["The gradients are for atoms at rest. Vzz is the tensor's principal value of largest size. A coupling is the size of eQVzz/h, for the isotope's tabulated quadrupole moment Q (Stone, IAEA, INDC(NDS)-0833, 2021). A site's number counts its element's sites in the structure's order.", "Spin–orbit coupling is left out, which can move the gradients at and beside Sn. In our tests it moved some heavy elements' by next to nothing, and Bi's in Bi₂Se₃ by over half.", "The gradients are those of the magnetic state, whose order, uneven filling of the orbitals or slight distortion can give a site a gradient or an asymmetry that the structure's symmetry forbids. Where it makes a site's atoms differ, the largest is given. An NQR line leaves out the hyperfine field of that order, which would split it.", "The remaining notes are on the crystal's structure and ground state.", "r²SCAN puts the magnetic metals Cr, Fe and Co too low in energy beside many of their compounds, so one that has been made can seem unstable, most of all where that element is among its competing phases. r²SCAN puts grey tin, the reference for Sn, about 0.1 eV per atom too far below white tin, the metal (against the real difference in Mehl et al., arXiv:2010.07168). So a metal's formation energy can be about 0.1 eV too high for each Sn atom, as our fit to measured intermetallics also finds, with a wide scatter. That changes its energy above the hull only where elemental Sn is a competing phase.", "r²SCAN can give a metal moments that are too large, or that the real one lacks, and can choose the wrong order."], "caution": "Some of these results are doubtful; see the notes after them.", "structure": {"cell": {"a": 4.063, "c": 5.857}, "sites": [["Fe", "1a", 0, 0, 0], ["Fe", "1c", 0.5, 0.5, 0.5], ["Fe", "2g", 0, 0.5, 0.2688], ["Co", "2g", 0, 0.5, 0.7289], ["Sn", "1b", 0.5, 0.5, 0], ["Si", "1d", 0, 0, 0.5]], "relaxed_in": "r²SCAN", "starting_structure": "a calculated one from the Open Quantum Materials Database"}, "values": {"sites": {"Fe1": {"Vzz_1e21_V_per_m2": 0.39, "asymmetry": 0.0}, "Fe2": {"Vzz_1e21_V_per_m2": -0.02}, "Fe3": {"Vzz_1e21_V_per_m2": 0.94, "asymmetry": 0.45}, "Co": {"Vzz_1e21_V_per_m2": 0.88, "asymmetry": 0.34, "Vzz_axis": "along c (towards a neighbouring Fe)", "isotope": "59Co", "quadrupole_coupling_size_MHz": 8.94, "highest_NQR_line_MHz": 1.89}, "Sn": {"Vzz_1e21_V_per_m2": -0.27, "asymmetry": 0.0}, "Si": {"Vzz_1e21_V_per_m2": 0.16, "asymmetry": 0.0}}}, "ground_state": {"method": "r²SCAN", "program": "dft", "energy_above_hull_meV_per_atom": 136, "magnetic_order": "ferromagnetic"}, "notes_on_the_results": {"notes": ["By Löwdin's projections, Co's d orbitals hold 7.96 electrons, and dxy + dx²−y² − (dxz + dyz)/2 − dz² is +0.02, with z along the axis of Vzz. These counts move charge from anions to cations, so they compare only between sites with like neighbours, and to about 0.03 electron. A positive imbalance makes Vzz more positive, but uneven p orbitals, which aren't counted, often outweigh it.", "At Fe1, Fe2, Fe3, Sn and Si, a coarser mesh of k-points may change the gradient by up to a quarter, or by 0.04 × 10²¹ V/m² where it is small.", "At Fe2 the asymmetry comes out as 0.00. Only Vzz is given as a value, and it shows only that the gradient is near zero, since in a metal so small a one may be mostly the k-mesh's noise."]}, "run_times": {"this_property": ["r²SCAN single point with electric field gradients, 2 runs (8 atoms, spin-polarised): 1.7 min (1,936 k-points) and 2.1 min (3,920 k-points) on 16 vCPUs.", "r²SCAN single point (8 atoms, 864 k-points, spin-polarised): 1.8 min on 4 vCPUs (AMD EPYC).", "Together these used 67 vCPU-minutes."]}}